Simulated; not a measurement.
{"formula": "Ti0.75Fe2.25AlC", "space_group": "Pm-3m", "property": "random alloy", "of": {"alloy": "(Ti1-xFex)3AlC", "x": 0.75}, "method": {"name": "r²SCAN on a special quasirandom cell of 60 atoms, at 0 K and without the entropy of mixing", "program": "The DFT code, and icet 4.0 for the arrangement", "known_error": "We have no test on such alloys, and in our tests on eight alloys of two metals, the mixing energy missed the measured or fitted one by 17 meV per atom on average, and by 48 in Cu–Au."}, "notes": ["In our tests on metals, r²SCAN made strong magnets' moments 14% too large on average, and gave moments to many that have no magnetic order, which can also shift a mixing energy.", "The distances are means over each shared site's 2 nearest atoms.", "r²SCAN puts the magnetic metals Cr, Fe and Co too low in energy beside many of their compounds, so one that has been made can seem unstable, most of all where that element is among its competing phases. In our tests, the formation energies of CoSb, Co₂P, Zr₂Co, HfCo₂, FeGe, FeSi and Cr₃Si lay about 0.1 to 0.2 eV per atom above measured ones, but those of Pt's alloys with Cr or Fe (CrPt₃, FePt, FePt₃ and Fe₃Pt) lay about as far below."], "values": {"mixing_energy_meV_per_atom": 33.1, "interaction_parameter_eV_per_shared_site": 0.294, "formation_energy_eV_per_atom": -0.157, "net_spin_moment_μB_per_atom": null, "mean_sizes_of_spin_moments_in_atomic_spheres_μB": {"Fe": 2.2, "Ti": 0.08}, "density_g_per_cm3": 5.55, "volume_Å3_per_atom": 12.0, "volume_above_vegards_law_percent": 0.9, "mean_nearest_neighbour_distances_Å": {"Ti–C": 2.06, "Fe–C": 1.93}}, "structure": {"cell": {"a": 3.915}, "sites": [[{"Ti": 0.25, "Fe": 0.75}, "3c", 0, 0.5, 0.5], ["Al", "1a", 0, 0, 0], ["C", "1b", 0.5, 0.5, 0.5]], "relaxed_in": "r²SCAN", "starting_structure": "one between the relaxed Ti3AlC and Fe3AlC, both begun in the structure of Ti3AlC, which is a calculated one from the Materials Project"}, "ground_state": {"method": "r²SCAN", "program": "dft", "energy_above_hull_meV_per_atom": 277}, "notes_on_the_results": {"notes": ["Among measured and predicted phases the hull is of Fe2Al (P-3m1), TiC (Fm-3m), Fe3Al (R-3m) and C, and lies 244 meV per atom below the end members in this structure, from which the mixing energy is taken.", "The mixing energy takes the end members on the cell's own k-points, and would be 33.1 meV per atom with them on their usual meshes. In our tests on small cells of metals, the k-points left errors of up to 4 meV per atom in the mixing energy.", "The cell's spins were started in the antiferromagnetic order that was found for Fe3AlC. No other start was tried, so a lower state may exist, and a real alloy's spins may be disordered. The mixing energy is taken from each end member's own lowest state, which for Ti3AlC has no moments.", "The cell's net moment of 0.13 μB per atom doesn't count as a value, since it depends on how this one arrangement shares the atoms between the two directions of spin.", "The structure is the supercell's average, in Ti3AlC's symmetry, and the atoms lie up to 0.21 Å from its sites. A learned potential took the relaxation's first steps, and DFT finished it.", "The formation energy is relative to ferromagnetic bcc Fe, ω-Ti (lower in r²SCAN than its usual form), fcc Al and graphite."]}, "run_times": {"this_property": ["r²SCAN single point, 11 runs: from 3 s (5 atoms, 500 k-points, spin-polarised, light settings) to 12 s (10 atoms, 216 k-points, spin-polarised, light settings) on 4 vCPUs (AMD EPYC), summing to 70 s.", "r²SCAN relaxation (5 atoms, 500 k-points, 4 steps): 6 s on 4 vCPUs (AMD EPYC).", "r²SCAN single point with band energies (5 atoms, 686 k-points, bands at 118 k-points): 6 s on 4 vCPUs (AMD EPYC).", "The learned potential PET-OMat, first guess at the structure, which DFT may not use (5 atoms): 9 s on 4 vCPUs (AMD EPYC).", "r²SCAN single point, 19 runs: from 5 s (5 atoms, 9×9×9 k-mesh, light settings) to 26 s (10 atoms, 432 k-points, spin-polarised, light settings) on 4 vCPUs (Intel Xeon), summing to 4.2 min.", "r²SCAN single point, 4 runs: from 10 s (10 atoms, 1,024 k-points, spin-polarised) to 13 min (60 atoms, 150 k-points, spin-polarised) on 16 vCPUs (Intel Xeon), summing to 16 min.", "r²SCAN relaxation (5 atoms, 686 k-points, spin-polarised, 7 steps): 17 s on 4 vCPUs (Intel Xeon).", "r²SCAN relaxation, 3 runs (spin-polarised): from 18 s (10 atoms, 350 k-points, 8 steps) to 4.4 min (60 atoms, 4×4×4 k-mesh, 6 steps) on 16 vCPUs, summing to 5.0 min.", "r²SCAN single point with band energies (10 atoms, 1,024 k-points, bands at 209 k-points, spin-polarised): 23 s on 16 vCPUs (Intel Xeon).", "The learned potential PET-OMat, relaxations of the shaken end members, with the choice of their supercell (60 atoms): 27 s on 4 vCPUs (AMD EPYC).", "icet and the learned potential PET-OMat, search for a special quasirandom structure, and its relaxation to start DFT from (60 atoms): 35 s on 4 vCPUs (AMD EPYC).", "Together these used 6.1 vCPU-hours.", "Its runs, timed or not, include those on its pure end members."]}}